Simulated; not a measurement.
{"formula": "YRhAl3", "space_group": "Pnma", "property": "plasma frequency and Fermi velocity", "method": {"name": "r²SCAN", "program": "The DFT code and BoltzTraP2 26.3.1", "known_error": "In our tests on 28 metals, its plasma frequencies missed the measured ones by 13% in the median and were mostly too high, most of all in the magnets Fe and FeSn, at 1.7 and 2.6 times the measured."}, "notes": ["BoltzTraP2 interpolated the bands from 690 irreducible k-points. The sums over the Fermi surface are at 300 K, without spin–orbit coupling. The plasma frequency is Drude's, unscreened. All electrons are taken to have one mean free path λ, which isn't calculated. Correlations that make electrons heavier are left out."], "values": {"plasma_frequency_eV": 3.31, "rms_fermi_velocity_1e5_m_per_s": 4.27, "resistivity_times_mean_free_path_1e-16_ohm_m2": 21.8, "lowest_plasma_frequency_eV": 2.32, "highest_plasma_frequency_eV": 4.57, "resistivity_times_mean_free_path_along_best_axis_1e-16_ohm_m2": 12.3, "resistivity_times_mean_free_path_along_worst_axis_1e-16_ohm_m2": 35.6}, "structure": {"cell": {"a": 8.305, "b": 4.147, "c": 10.8}, "sites": [["Y", "4c", 0.1919, 0.25, 0.0156], ["Rh", "4c", 0.1152, 0.25, 0.356], ["Al", "4c", 0.052, 0.25, 0.5845], ["Al", "4c", 0.3487, 0.25, 0.7224], ["Al", "4c", 0.3924, 0.25, 0.2849]], "relaxed_in": "r²SCAN", "starting_structure": "a calculated one from the Alexandria database"}, "ground_state": {"method": "r²SCAN", "program": "dft", "energy_above_hull_meV_per_atom": 70, "magnetic_order": "none"}, "notes_on_the_results": {"notes": ["The plasma frequency is 4.57 eV along b, 2.55 along c and 2.32 along a, with a root mean square of 3.31. On their own k-mesh, these sums have 0.43 states per eV and atom at the Fermi level.", "The resistivity times λ is 12.3 × 10⁻¹⁶ Ω m² along b, 34.9 along a and 35.6 along c, with a harmonic mean of 21.8."]}, "run_times": {"this_property": ["r²SCAN single point with band energies, 7 runs (20 atoms, 120 k-points): from 9 s (bands at 46 k-points) to 32 s (bands at 320 k-points) on 16 vCPUs, summing to 2.5 min.", "BoltzTraP2, band interpolation and Boltzmann transport, 4 runs (20 atoms, 12 bands): from 3 s (46 irreducible k-points) to 7 s (690 irreducible k-points) on 4 vCPUs (Intel Xeon), summing to 17 s.", "Together these used 42 vCPU-minutes."]}}